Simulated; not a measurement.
{"formula": "TaSbO4", "space_group": "Pnna", "property": "dielectric response", "method": {"name": "r²SCAN perturbation theory, at 0 K", "program": "dft"}, "notes": ["The indices and the reflectance, at normal incidence, hold well below the gap and above the vibrations, and the polarisability is by Clausius and Mossotti's relation. A single permittivity is a mean over directions, and the single index and the reflectance follow from the mean electronic permittivity. The principal indices are listed lowest first, and the birefringence is their spread.", "Tensors have x along a and y in the plane of a and b, and a Born tensor is that of the atom at its site's listed position, with a row for each direction of the field. An element's sites are numbered in the structure's order.", "The listed frequencies are harmonic, at Γ and transverse, with each degenerate set given once, and a negative one is imaginary. Stability away from Γ wasn't calculated.", "The values leave out spin–orbit coupling.", "The remaining notes are on the crystal's structure and ground state.", "In a wide-gap oxide of Ti, V, Nb, Ta, Mo or W, the gap in r²SCAN is typically 0 to 15% below the measured edge of absorption, by our tests."], "values": {"static_permittivity": null, "electronic_permittivity": 5.28, "ionic_permittivity": null, "refractive_index": 2.3, "principal_refractive_indices": [2.252, 2.281, 2.362], "birefringence": 0.109, "reflectance_below_the_gap": 0.155, "electronic_polarisability_Å3_per_formula_unit": 11.5, "static_permittivity_tensor": null, "electronic_permittivity_tensor": [[5.58, 0, 0], [0, 5.2, 0], [0, 0, 5.07]], "born_charges_e": [{"site": "Ta", "mean": 7.77, "tensor": [[8.12, 0, 0], [0, 7.02, -0.41], [0, 0.84, 8.16]]}, {"site": "Sb", "mean": 4.12, "tensor": [[4.52, 0.16, 0], [0.62, 4.43, 0], [0, 0, 3.4]]}, {"site": "O1", "mean": -2.77, "tensor": [[-2.56, -0.22, -1.07], [-0.46, -3.64, 1.33], [-0.42, 1.12, -2.1]]}, {"site": "O2", "mean": -3.17, "tensor": [[-3.76, -0.26, 2.21], [-0.05, -2.09, 0.48], [2.25, 0.56, -3.67]]}], "infrared_active_frequencies_cm-1": [-36, 80, 87, 95, 110, 159, 163, 176, 193, 217, 227, 242, 283, 289, 311, 351, 358, 417, 434, 542, 543, 577, 629, 694, 717], "permittivity_that_each_adds": null, "other_optical_frequencies_cm-1": [39, 65, 76, 77, 85, 100, 107, 115, 170, 174, 177, 192, 201, 203, 204, 217, 245, 246, 249, 255, 279, 335, 341, 343, 353, 386, 413, 414, 423, 425, 435, 439, 450, 492, 552, 581, 621, 621, 641, 696, 743, 749, 938, 939], "highest_polar_longitudinal_frequency_cm-1": 799}, "measured": ["Measured on SbTaO4 (stibiotantalite, Pna21): refractive index 2.37 (at 589 nm, least principal value).", "Measured on SbTaO4 (stibiotantalite, Pna21): refractive index 2.374 (at 589 nm, least principal value).", "Measured on SbTaO4 (stibiotantalite, Pna21): refractive index 2.46 (single crystal, at 589 nm, greatest principal value).", "Measured on SbTaO4 (stibiotantalite, Pna21): size of the birefringence 0.08 (single crystal, at 589 nm)."], "structure": {"cell": {"a": 5.56, "b": 11.886, "c": 4.97}, "sites": [["Ta", "4d", 0.1236, 0.25, 0.25], ["Sb", "4c", 0.25, 0, 0.6958], ["O", "8e", 0.0808, 0.0948, 0.4165], ["O", "8e", 0.1513, 0.6991, 0.5076]], "relaxed_in": "r²SCAN", "starting_structure": "a calculated one from the Materials Project"}, "ground_state": {"method": "r²SCAN", "program": "dft", "energy_above_hull_meV_per_atom": 0, "magnetic_order": "none"}, "notes_on_the_results": {"notes": ["The static permittivity is too unsure to count as a result. A vibration at Γ is imaginary, at 36i cm⁻¹, so in r²SCAN the crystal would distort, unless zero-point motion or heat holds it. The ions' response holds only at a minimum. Moving the atoms along the vibration at 36i cm⁻¹ would lower the space group to Pna2_1. From the electrons and the real vibrations alone, the static permittivity would be 36.9 along a, 70.3 along b and 37.2 along c, with a mean of 48.1.", "The lowest optical vibration's kinetic energy is 48% Sb and 46% O, and the highest one's 100% O.", "By site, the lowest vibration's kinetic energy is 48% Sb and 42% O2.", "The structure's symmetry forbids piezoelectricity."], "on_the_method": {"known_error": "In our tests against measurements, in r²SCAN, electronic permittivities over 5, in transition metals' compounds, were typically 16% too high (12 crystals)."}}, "run_times": {"this_property": ["r²SCAN DFPT Γ-point phonons, permittivity and Born charges with their ground state (24 atoms, 24 k-points, 8×8×8 k-mesh for the field's response in a reduced basis): 12 min on 16 vCPUs (Intel Xeon)."]}}